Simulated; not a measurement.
{"formula": "Cd4ZnTe5", "space_group": "R3m", "property": "surface energy and band edges", "of": {"face": "(1 1 -2 3)", "terminations": ["Cd, with Te at 0.12 Å, Cd at 0.46 Å, Te at 0.58 Å and Zn at 0.90 Å beneath it as cut", "Te, with Cd at 0.12 Å, Te at 0.46 Å, Cd at 0.58 Å, Te at 0.92 Å and Zn at 1.01 Å beneath it as cut"]}, "method": {"name": "r²SCAN+rVV10 on a slab", "program": "dft"}, "notes": ["The cut breaks 6.1 Cd–Te (2.80 to 2.81 Å) and 1.4 Zn–Te (2.73 Å) bonds per nm², for the two new faces together.", "The slab's two sides differ, so its energy and stress are their means, and any pair of numbers is in the order of the terminations.", "The slab is bare and stoichiometric. A learned potential (PET-OMat) chose its cut.", "The values leave out spin–orbit coupling.", "The remaining notes are on the crystal's structure and ground state.", "Without spin–orbit coupling, a narrow gap in r²SCAN+rVV10 of a compound of Sb, Te, Hg or Tl can be too wide as well as too narrow.", "With spin–orbit coupling a gap in r²SCAN+rVV10 is usually too narrow, so it needn't be nearer the real one than the gap without."], "caution": "Some of these results are doubtful; see the notes after them.", "structure": {"cell": {"a": 4.543, "c": 55.94}, "sites": [["Cd", "3a", 0, 0, 0], ["Cd", "3a", 0, 0, 0.1969], ["Cd", "3a", 0, 0, 0.4015], ["Cd", "3a", 0, 0, 0.5985], ["Zn", "3a", 0, 0, 0.7997], ["Te", "3a", 0, 0, 0.1465], ["Te", "3a", 0, 0, 0.3512], ["Te", "3a", 0, 0, 0.5482], ["Te", "3a", 0, 0, 0.7526], ["Te", "3a", 0, 0, 0.9497]], "relaxed_in": "r²SCAN+rVV10", "starting_structure": "a calculated one from the Alexandria database", "slab": {"atoms": 80, "thickness_A": 18.0, "surface_cell": {"a": 7.87, "b": 18.83, "gamma": 94.0}}}, "values": {"mean_surface_energy_J_per_m2": null, "ionisation_energy_eV": null, "electron_affinity_eV": null}, "ground_state": {"method": "r²SCAN+rVV10", "program": "dft", "energy_above_hull_meV_per_atom": 14, "magnetic_order": "none"}, "notes_on_the_results": {"notes": ["As cut, the slab has an electric field inside, from a polar cut or from charge that passes between its sides, and it wasn't relaxed. Another termination of this face needn't have one. Such a field tilts a slab's levels, and makes its energy depend on its thickness. So its figures are unreliable, and none is given as a value."], "on_the_method": {"known_error": "None applies, since it gives no value."}}, "run_times": {"this_property": ["The learned potential PET-OMat, first guess at the structure, which DFT may not use (10 atoms): 15 s on 4 vCPUs (Intel Xeon).", "The learned potential PET-OMat, screening and relaxations of candidate slabs, 4 runs (at most 128 atoms): from 60 s (1 face) to 4.9 min (14 faces) on 16 vCPUs, summing to 8.6 min.", "r²SCAN+rVV10 relaxation in a fixed cell, 3 runs (cell with vacuum): from 50 s (50 atoms, 3 k-points, 4 steps) to 3.0 min (80 atoms, 3 k-points, 5 steps) on 16 vCPUs, summing to 6.3 min.", "r²SCAN+rVV10 relaxation in a fixed cell (50 atoms, 4 k-points, cell with vacuum, 4 steps): 5 s on one H100 GPU.", "r²SCAN+rVV10 single point, 2 runs (cell with vacuum): 4 s (50 atoms, 6 k-points) and 12 s (80 atoms, 21 k-points) on one H100 GPU.", "r²SCAN+rVV10 single point, 6 runs: from 16 s (10 atoms, 66 k-points) to 4.4 min (10 atoms, 609 k-points) on 4 vCPUs, summing to 8.9 min.", "r²SCAN+rVV10 single point, 13 runs: from 22 s (50 atoms, 2 k-points, cell with vacuum) to 4.7 min (80 atoms, 21 k-points, cell with vacuum) on 16 vCPUs (AMD EPYC), summing to 27 min.", "r²SCAN+rVV10 single point with band energies, 2 runs (80 atoms, cell with vacuum): 4.9 min (6 k-points, bands at 11 k-points) and 5.3 min (5 k-points, bands at 13 k-points) on 16 vCPUs (AMD EPYC).", "r²SCAN+rVV10 single point with band energies, 2 runs (10 atoms, bands at 1 k-point): 5 s (25 k-points) and 13 s (49 k-points) on 4 vCPUs.", "HSE06 single point (10 atoms, 49 k-points): 13 s on 16 vCPUs (AMD EPYC).", "HSE06 single point (50 atoms, 2 k-points, cell with vacuum): 51 min on 16 vCPUs (AMD EPYC).", "HSE06 single point (50 atoms, 3 k-points, cell with vacuum): 38 min on 32 vCPUs (AMD EPYC).", "Together these used 48 vCPU-hours and 21 s of an H100.", "These runs were for 6 cuts of its faces together."]}}